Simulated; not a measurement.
{"formula": "Sr2NpO4", "space_group": "Pbam", "property": "magnetic ground state among collinear orders", "method": {"name": "r²SCAN", "program": "dft", "known_error": "On compounds of Ce, Yb and the actinides in our tests, it told rightly whether a magnet has a net moment or is an antiferromagnet in 29 of 41, and gave moments to 30 of 43 that have no magnetic order."}, "notes": ["The moments are spins alone, and a site's is that within a sphere whose radius is about 0.4 of its atom's shortest bond.", "The values with spin–orbit coupling rest on a further run, with no atom moved and the spins started along c. All the others leave it out. A small change in an actinide's spin doesn't show that the coupling matters little.", "A partly filled 5f shell has several states in r²SCAN, and a calculation can end in one that is up to 0.1 eV per atom above the lowest, with another gap and another ranking of the magnetic orders.", "The moments on neptunium are the spins alone, without the orbital moment, which opposes the spin and is usually as large or larger. The real moments on neptunium, and their order, may be quite different, or they may vanish.", "r²SCAN puts the filled 5f levels of neptunium too high and the empty ones too low, so the real gap may be much wider than r²SCAN's, as it was by 1.5 to 2 eV in our tests of three dioxides."], "caution": "Some of these results are doubtful; see the notes after them.", "structure": {"cell": {"a": 6.118, "b": 10.385, "c": 3.589}, "sites": [["Sr", "4g", 0.0619, 0.3213, 0], ["Np", "2b", 0, 0, 0.5], ["O", "4g", 0.2264, 0.0421, 0], ["O", "4h", 0.1441, 0.8069, 0.5]], "relaxed_in": "r²SCAN", "starting_structure": "a calculated one from the Open Quantum Materials Database"}, "values": {"magnetic_order": "ferromagnetic", "kind_of_order_is_decided_in_this_method": true, "net_moment_μB_per_formula_unit": 3.0, "magnetisation_T": 0.31, "site_moments_μB": {"Np": 2.56}, "with_spin_orbit": {"sizes_of_spin_moments_μB": {"Np": 2.43}, "net_spin_moment_μB_per_formula_unit": 2.86}, "without_it_on_the_same_k_points": {"sizes_of_spin_moments_μB": {"Np": 2.56}, "net_spin_moment_μB_per_formula_unit": 3.0}}, "ground_state": {"method": "r²SCAN", "program": "dft", "energy_above_hull_meV_per_atom": 0}, "notes_on_the_results": {"notes": ["By their coarse meshes of k-points, the list's energies can be several meV off.", "This is the lowest state found from ten collinear starts. The list's distances and energies, per Np, are from rougher runs with fewer k-points, on the structure relaxed from parallel spins. With the full k-points, and relaxed only where that promised a gain, the best other state of short period (spins opposed in none of the pairs at 3.59 Å, all at 6.03 Å and none at 6.12 Å) lies 1.3 meV per Np higher. An order that turns over less often, as with two layers up and two down, or unevenly, as with one spin in four, lies closer to parallel spins, at +0.5 meV per Np with the full k-points, but isn't counted as the best other state. At least one more order whose period is longer than the shortest in its direction lies closer too, and isn't counted either. The list leaves out further states, from +9.4 up."]}}